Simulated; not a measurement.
{"formula": "AuSb2Se", "space_group": "Pmmm", "property": "optical response and colour of a metal", "method": {"name": "r²SCAN", "program": "dft", "known_error": "In our tests on 21 metals, its reflectance near 633 nm missed the measured one by 4 percentage points in the median, but by 19 to 28 in copper, TiN and AuAl₂, and in an earlier test by 38 in VN."}, "notes": ["The spectrum is that of independent particles, without local fields or spin–orbit coupling. The free electrons' damping isn't calculated, but taken as 0.1 eV. The transitions between bands are smeared by 0.1 eV, and their lifetimes, which would smooth peaks and dips, are left out.", "A reflectance is a flat surface's at normal incidence, and the colour is that of its mirror reflection in daylight. They and ε are means over polarisations. The film is free-standing and has that mean ε, and the sunlight is AM1.5G. The sphere is far smaller than the wavelength, and a value for a range is a mean over photon energy. The dip is the lowest clear local minimum from 390 to 750 nm, and its place is only rough.", "r²SCAN puts the filled d bands of Au too high, so any transitions from them begin too low, in a true metal by some tenths of an eV.", "The lowest plasmon is taken as the first energy at which ε₁ rises through zero with an ε₂ under 2, or under 5 if that zero is sharp. The strongest peak of energy loss can lie far higher. Over 8 eV ε₁ often grazes zero, so the plasmon can be many eV wide, and another zero could have counted. Its energy hasn't been tested against measurement."], "values": {"unscreened_plasma_energy_of_free_electrons_eV": 7.82, "least_unscreened_plasma_energy_over_polarisations_eV": 7.61, "polarisation_of_plasmon_and_onset": "none, as they are those of the mean ε", "lowest_plasmon_eV": 17.06, "interband_onset_eV": null, "reflectance_percent": {"450 nm": 75, "550 nm": 73, "633 nm": 69, "650 nm": 69}, "permittivity_at_633_nm": {"ε1": -14, "ε2": 28}, "dip_in_reflectance": {"wavelength_nm": 630, "reflectance_percent": 69}, "interband_ε2": {"0.5 eV": 107, "0.75 eV": 51, "1 eV": 38, "1.25 eV": 37, "1.5 eV": 31, "2 eV": 28, "3 eV": 11, "5 eV": 3.2}, "plasmonic_quality_−ε1/ε2_at_633_nm": 0.49, "colour_CIELAB": {"L*": 88, "a*": -2, "b*": -2, "C*": 3}, "sunlight_absorbed_by_an_opaque_piece_percent": 22, "daylight_through_a_10_nm_film_percent": 13, "width_of_hyperbolic_range_eV": 0.0, "absorption_of_a_small_sphere_in_water_um2_per_um3": {"400 to 700 nm": 9.0, "700 to 1350 nm": 2.7}, "mean_interband_ε2_from_800_to_2500_nm": 48}, "structure": {"cell": {"a": 3.67, "b": 4.546, "c": 5.714}, "sites": [["Au", "1a", 0, 0, 0], ["Sb", "1c", 0, 0, 0.5], ["Sb", "1f", 0.5, 0.5, 0], ["Se", "1h", 0.5, 0.5, 0.5]], "relaxed_in": "r²SCAN", "starting_structure": "a calculated one from the Alexandria database"}, "ground_state": {"method": "r²SCAN", "program": "dft", "energy_above_hull_meV_per_atom": 107, "magnetic_order": "none"}, "notes_on_the_results": {"notes": ["The free electrons' plasma energy is 7.82 eV (7.6 along a, 8.2 along b and 7.6 along c). With the transitions between bands, the lowest plasmon lies at 17.06 eV, where the mean ε₁ rises through zero and ε₂, with the free electrons' part, is 0.60. By axis, the lowest plasmons are: 7.28 eV along a, none under 8 eV along b and none under 8 eV along c.", "Up to 8 eV, the mean ε₂ of the transitions between bands has local peaks of 109 at 0.5 eV and 4.1 at 6.0 eV. It is already over 1 at 0.3 eV, the lowest energy that is looked at, so no onset is given. A clear window, in which it stays under 1 just above the plasmon, is looked for only where the plasmon lies under 5 eV.", "At 633 nm, depending on the polarisation, it reflects 67% along a, 68% along b and 72% along c, a contrast of 4 points by the unrounded values.", "The absorption of a small sphere of it in water has no strong, clear peak between 0.5 and 5 eV, but rises to 145 μm² per μm³ by 5 eV. The sphere's plasmon needs ε₁ near −3.5 and a small ε₂.", "From 7.28 eV to 7.45 eV, ε₁ is negative for one polarisation and positive for another. But to count as hyperbolic it has to be larger in size than ε₂ in both, and no such range is 0.05 eV wide. Within that stretch it comes nearest at 7.36 eV, where ε is 0.31 + 3.9i along a, −2.5 + 2.5i along b and −2.9 + 2.5i along c."]}, "run_times": {"this_property": ["r²SCAN single point with independent-particle optics (4 atoms, 630 k-points, 315-point k-mesh for the optics, 62 bands, k·p interpolation between the k-points): 37 s on 4 vCPUs (Intel Xeon)."]}}